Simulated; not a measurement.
{"formula": "K2ReBr4Cl2", "space_group": "C2/m", "property": "effective masses", "method": {"name": "r²SCAN+rVV10 without spin–orbit coupling or phonons, as the bare bands' conductivity masses, averaged over each edge's carriers at 300 K", "program": "The DFT code and BoltzTraP2 26.3.1", "known_error": "We have no test on magnets, whose masses depend strongly on the functional."}, "notes": ["A carrier's mass is the harmonic mean over directions.", "The distance to the next band is the least at one k-point, among the states within 0.1 eV of the edge.", "The masses are averaged over magnetic domains.", "Spin–orbit coupling on its heavy atoms can change the masses markedly.", "The moments are held in their order, which a real crystal may have lost at 300 K. Another order, even of nearly the same energy, can halve or double a heavy mass.", "The remaining notes are on the crystal's structure and ground state.", "Without a U, the gap in r²SCAN+rVV10 of a compound with moments on an open d shell can be several times too narrow.", "With spin–orbit coupling a gap in r²SCAN+rVV10 is usually too narrow, so it needn't be nearer the real one than the gap without.", "The magnetic orders were compared without spin–orbit coupling, which is strong on Re, and can change which is lowest.", "r²SCAN+rVV10 can choose the wrong magnetic order, or give one to a crystal that really has none."], "structure": {"cell": {"a": 12.206, "b": 7.235, "c": 7.389, "beta": 127.74}, "sites": [["K", "4i", 0.2482, 0, 0.7704], ["Re", "2a", 0, 0, 0], ["Br", "8j", 0.0288, 0.2448, 0.2688], ["Cl", "4i", 0.241, 0, 0.1922]], "relaxed_in": "r²SCAN+rVV10", "starting_structure": "a calculated one from the Alexandria database"}, "values": {"electron_mass_mₑ": 2.6, "electron_masses_by_direction_mₑ": {"normal to the bc plane": 2.0, "along c": 3.1, "along b": 3.1}, "electron_density_of_states_mass_mₑ": 3.5, "effective_density_of_conduction_states_at_300_K_per_cm3": 1.7e+20, "distance_to_the_next_conduction_band_of_its_spin_eV": 0.03, "hole_mass_mₑ": 2.0, "hole_masses_by_direction_mₑ": {"at 3° from the normal to the bc plane": 1.3, "at 3° from c": 2.5, "along b": 2.7}, "hole_density_of_states_mass_mₑ": 2.8, "effective_density_of_valence_states_at_300_K_per_cm3": 1.2e+20, "distance_to_the_next_valence_band_of_its_spin_eV": 0.17}, "ground_state": {"method": "r²SCAN+rVV10", "program": "dft", "energy_above_hull_meV_per_atom": 1, "magnetic_order": "antiferromagnetic"}, "notes_on_the_results": {"notes": ["The magnetic cell is twice as large as the crystal's primitive cell. That folds the bands, so the next band can be the same one, brought from another wavevector."]}, "run_times": {"this_property": ["r²SCAN+rVV10 single point with band energies, 5 runs (18 atoms, 72 k-points, spin-polarised): from 45 s (bands at 51 k-points) to 2.0 min (bands at 320 k-points) on 16 vCPUs (Intel Xeon), summing to 7.7 min.", "BoltzTraP2, band interpolation and Boltzmann transport (18 atoms, 12 bands, 585 irreducible k-points): 7 s on 4 vCPUs (AMD EPYC).", "Together these used 2.1 vCPU-hours."]}}